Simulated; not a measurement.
{"formula": "CaNi5Cu7", "space_group": "Imm2", "property": "Bader charges", "method": {"name": "r²SCAN, with Bader's analysis of the density", "program": "our DFT code", "known_error": "In our tests on over 100 crystals, our DFT code's and VASP's mean charges of an element differed by 0.01 e in the median, and by about 0.3 e at most, in perchlorates, where our DFT code's match a calculation with all the electrons."}, "notes": ["Sites are numbered by element in the order of the structure's list, and are given only where an element's atoms differ by 0.05 e or more.", "A Bader charge is not an oxidation state: in a salt it's usually smaller, and in an alloy it also counts how the atoms share the space.", "Our own script averages the atoms' charges, and gives any maximum of the density on a bond between two like atoms of a non-metal or metalloid to those atoms.", "Electrons between the atoms, as in an electride, count as an atom's unless the density has a maximum there."], "caution": "The crystal's structure or ground state is in some doubt; see the notes after the results.", "values": {"mean_charges_e": {"Ca": 1.38, "Ni": -0.23, "Cu": -0.04}, "charges_of_unlike_sites_e": {"Cu1": 0.04, "Cu2": 0.03, "Cu3": -0.13, "Cu4": -0.12, "Cu5": 0.03}, "mean_basin_volumes_Å3": {"Ca": 12.1, "Ni": 12.3, "Cu": 12.5}}, "structure": {"cell": {"a": 4.702, "b": 8.26, "c": 8.291}, "sites": [["Ca", "2a", 0, 0, 0], ["Ni", "2b", 0, 0.5, 0.2704], ["Ni", "8e", 0.2497, 0.2478, 0.7528], ["Cu", "2a", 0, 0, 0.3537], ["Cu", "2a", 0, 0, 0.6497], ["Cu", "2b", 0, 0.5, 0.7297], ["Cu", "4d", 0, 0.2759, 0.5023], ["Cu", "4d", 0, 0.3534, 0.0025]], "relaxed_in": "r²SCAN", "starting_structure": "a calculated one from the Alexandria database"}, "ground_state": {"method": "r²SCAN", "program": "our DFT code", "energy_above_hull_meV_per_atom": 36, "magnetic_order": "antiferromagnetic", "kind_of_order_is_decided_in_this_method": false}, "notes_on_the_results": {"notes": ["The remaining notes are on the crystal's structure and ground state.", "The magnetic order is undecided, since the lowest states are too close to rank with confidence. Only some starts reach its moments, and DFT often gives such a metal moments that the real one lacks, so this one's may not be real."]}, "run_times": {"this_property": ["Our DFT code, r²SCAN single point with Bader charges (26 atoms, 324 k-points, spin-polarised): 15 min on 16 vCPUs (Intel Xeon)."]}}